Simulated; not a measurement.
{"formula": "Rb2IrBr2Cl4", "space_group": "I4/mmm", "property": "relaxed structure and formation energy", "method": {"name": "r²SCAN+rVV10", "program": "Our DFT code, and our DFT code for spin–orbit coupling, in r²SCAN's locally collinear form"}, "notes": ["The hull is built from a list of measured and predicted phases of these elements, in the same method. Most of those were relaxed by a learned potential and then loosely by DFT, which in a few left the potential's cell as it was.", "In our tests the cohesive energies of 22 transition metals missed by 0.4 eV per atom on average, and a compound carries its elements' errors in proportion.", "The states at the Fermi level are averaged over about 0.1 eV.", "The formation energy is relative to bcc Rb, fcc Ir, solid Br₂ and Cl₂ molecules.", "Our list of phases has no other structure of this formula, so none was compared.", "Without a U, r²SCAN+rVV10 can turn an insulating oxide or halide with moments into a metal.", "The magnetic orders were compared without spin–orbit coupling, which is strong on Ir, and can change which is lowest.", "r²SCAN+rVV10 can give a metal moments that are too large, or that the real one lacks, and can choose the wrong order."], "caution": "Some of these results are doubtful; see the notes after them.", "structure": {"cell": {"a": 7.179, "c": 9.563}, "sites": [["Rb", "4d", 0, 0.5, 0.25], ["Ir", "2a", 0, 0, 0], ["Br", "4e", 0, 0, 0.2571], ["Cl", "8h", 0.2304, 0.2304, 0]], "relaxed_in": "r²SCAN+rVV10", "before_relaxation": {"source": "a calculated one, made by putting other elements into a structure from the Materials Project or the Crystallography Open Database and relaxing it with the learned potential PET-OMat", "space_group": "Fmmm", "cell": {"a": 10.227, "b": 10.334, "c": 10.466}, "sites": [["Rb", "8f", 0.25, 0.25, 0.25], ["Ir", "4a", 0, 0, 0], ["Br", "8h", 0, 0.2416, 0], ["Cl", "8g", 0.2291, 0, 0], ["Cl", "8i", 0, 0, 0.2245]]}}, "values": {"formation_energy_eV_per_atom": -1.382, "energy_above_hull_meV_per_atom": 3, "cohesive_energy_eV_per_atom": 3.32, "band_gap_eV": 0.0, "states_at_fermi_level_per_eV_per_atom": 0.57, "unenhanced_sommerfeld_coefficient_mJ_per_K2_per_mol_of_atoms": 1.35, "density_g_per_cm3": 4.48, "volume_Å3_per_atom": 27.38, "magnetic_order": "ferromagnetic", "kind_of_order_is_decided_in_this_method": true, "net_moment_μB_per_formula_unit": 1.0, "formation_energy_with_spin_orbit_eV_per_atom": -1.407, "band_gap_with_spin_orbit_eV": 0.0, "states_at_fermi_level_with_spin_orbit_per_eV_per_atom": 0.07, "dimensions_of_bonding": 3, "is_polar": false, "nearest_neighbours_Å": {"Ir–Cl": 2.34, "Ir–Br": 2.46, "Rb–Cl": 3.49}, "neighbours": {"Rb": "8 Cl at 3.49 Å and 4 Br at 3.59 Å [RbCl₈Br₄ cuboctahedron]", "Ir": "4 Cl at 2.34 Å and 2 Br at 2.46 Å [IrCl₄Br₂ octahedron]", "Br": "1 Ir at 2.46 Å and 4 Rb at 3.59 Å", "Cl": "1 Ir at 2.34 Å and 4 Rb at 3.49 Å"}, "lowest_mixture_of_other_formulas": [{"formula": "Rb2IrCl6", "space_group": "Fm-3m", "share_of_atoms": 0.667, "formation_energy_eV_per_atom": -1.516, "structure_is_by_analogy": true}, {"formula": "Rb2IrBr6", "space_group": "Fm-3m", "share_of_atoms": 0.333, "formation_energy_eV_per_atom": -1.122, "structure_is_from": "Alexandria"}], "energy_above_that_mixture_meV_per_atom": 3}, "notes_on_the_results": {"notes": ["DFT reaches this structure both by itself and after a learned potential has taken the relaxation's first steps. No distortion of lower symmetry was looked for, except any that an order of spins or orbitals brings, so the crystal may be unstable against one.", "The values with spin–orbit coupling rest on a further run, with no atom moved and the spins started along c. All the others leave it out. In our tests on six compounds, our DFT code and VASP differed by 0.01 eV per atom on average in the coupling's effect on the formation energy. The states vary steeply with energy near the Fermi level, so their average can be far from the density at that level itself.", "The crystal's relaxation began in space group Fmmm with 9 atoms in the primitive cell, and ended within 0.03 Å of the higher symmetry of space group I4/mmm.", "Spin–orbit coupling's change in the states at the Fermi level is so large that it may come from a sharp peak in the density of states, and is then unreliable.", "Spin–orbit coupling takes its largest spin moment from 0.51 to 0.20 μB.", "With spin–orbit coupling, Ir's spin density can point many ways within each atom, and r²SCAN has no unique form for that. The run with it takes the locally collinear form, which follows the spin's direction at each point. The gap and Ir's spin can depend strongly on that choice, and on the code. The projected form, which is our DFT code's default and takes only the spin along one axis, tends to give narrower gaps, and the multicollinear form wider ones. None is known to be the most accurate. We haven't tested this form's energies or densities of states against another code."], "on_the_method": {"known_error": "On compounds with a large volume per atom in our tests, it missed measured formation enthalpies by 0.06 eV per atom and volumes by 1.7% on average. Its competing phases and elements may have used any of our builds. Put on one zero, their energies agreed within 0.13 meV per atom in nine of ten, but about one magnetic run in fifty ended in another state."}}, "run_times": {"relaxation_and_ground_state": ["The learned potential PET-MAD, first guess at the structure, which DFT may not use (9 atoms): 12 s on 4 vCPUs (AMD EPYC).", "Our DFT code, r²SCAN+rVV10 single point, 10 runs (9 atoms): from 8 s (75 k-points, light settings) to 16 s (4×4×4 k-mesh, spin-polarised, light settings) on 4 vCPUs, summing to 2.2 min.", "Our DFT code, r²SCAN+rVV10 single point, 9 runs (spin-polarised): from 7 s (18 atoms, 32 k-points, light settings) to 72 s (36 atoms, 32 k-points, light settings) on 16 vCPUs, summing to 2.9 min.", "Our DFT code, r²SCAN+rVV10 relaxation, 7 runs: from 8 s (9 atoms, 4×4×4 k-mesh, spin-polarised, 2 steps) to 63 s (9 atoms, 144 k-points, spin-polarised, 8 steps) on 16 vCPUs, summing to 3.1 min.", "Our DFT code, r²SCAN+rVV10 single point with band energies, 2 runs (9 atoms, 384 k-points, spin-polarised): 14 s (bands at 12 k-points) and 28 s (bands at 171 k-points) on 16 vCPUs (AMD EPYC).", "Our DFT code, r²SCAN+rVV10 single point (9 atoms, 75 k-points, with the density of states on a finer mesh, spin-polarised): 63 s on 4 vCPUs (Intel Xeon).", "Our DFT code, r²SCAN+rVV10+SOC single point (9 atoms, 75 k-points, with the density of states on a finer mesh): 8.2 min on 4 vCPUs (Intel Xeon).", "Together these used 2.6 vCPU-hours."]}}